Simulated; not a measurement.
{"formula": "ScCrC2", "space_group": "P6_3/mmc", "property": "magnetic moments under pressure", "method": {"name": "r²SCAN, from cells of slightly less and more volume with the shape and atoms relaxed, at 0 K", "program": "dft", "known_error": "In our tests of r²SCAN on three strongly magnetic metals, the net moment's fall with pressure was within 12% of the measured one in two of them, but three times too small in YFe₂, and in 29 crystals whose d ln m/d ln V was 1 or more, another meta-GGA found no magnetic order in half, and typically differed by a factor of two in the rest."}, "notes": ["The remaining notes are on the crystal's structure and ground state.", "r²SCAN puts the magnetic metals Cr, Fe and Co too low in energy beside many of their compounds, so one that has been made can seem unstable, most of all where that element is among its competing phases.", "r²SCAN can give a metal moments that are too large, or that the real one lacks, and can choose the wrong order."], "values": {"log_moment_slope_with_log_volume": 3.51, "hydrostatic_bulk_modulus_GPa": 189}, "structure": {"cell": {"a": 3.266, "c": 9.007}, "sites": [["Sc", "2a", 0, 0, 0], ["Cr", "2c", "1/3", "2/3", 0.25], ["C", "4f", "1/3", "2/3", 0.6651]], "relaxed_in": "r²SCAN", "starting_structure": "a calculated one from the Materials Project"}, "ground_state": {"method": "r²SCAN", "program": "dft", "energy_above_hull_meV_per_atom": 1, "magnetic_order": "antiferromagnetic"}, "notes_on_the_results": {"notes": ["With 2% less and more volume (steps of 0.02 in ln V), and the shape and atoms relaxed, in the same magnetic order, the pressure changes by +3.96 and −3.60 GPa, which is a bulk modulus of 189 GPa. Each 1% of volume changes a by 0.36% and c by 0.28%.", "The integral of the spin density's size, which is 0.43 μB per atom, changes by −7.07% when squeezed and by +6.97% when stretched, so d ln m/d ln V is 3.51.", "The remaining notes are on the crystal's structure and ground state.", "The crystal's relaxation began in space group Pmmn with 16 atoms in the primitive cell, and ended within 0.03 Å of the higher symmetry of space group P6_3/mmc."]}, "run_times": {"this_property": ["r²SCAN relaxation in a fixed cell, 7 runs (32 atoms, 288 k-points, spin-polarised): from 64 s (2 steps) to 9.3 min (4 steps) on 16 vCPUs (AMD EPYC), summing to 18 min."]}}